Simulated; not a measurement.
{"material": "amorphous SiO₂/largely crystalline HfO₂ with an oxide layer of 75% Ta and 25% Be", "family": "dipole layers between amorphous silica and largely crystalline hafnia", "design": {"dopant": "Ta", "codopant": "Be", "share": 25}, "added_cations_1e14_per_cm2": {"Be": 1.81, "Ta": 5.44}, "method": "Learned potentials made this structure. NEP89 quenched the two films, and PET-MAD relaxed them, and then, with every mass set to 25 u, melted the middle of the stack at 5000 K, held it at 3200 K for 4.5 ps, cooled it to 1400 K in 9 ps and then to 100 K, and relaxed it. r²SCAN at 500 eV (PAW, Γ point, dipole correction) then relaxed it for up to 12 steps, towards 0.12 eV/Å. Atoms tagged 0 stayed where the potentials put them, and those tagged 2 moved as one body. The undoped stacks' and crystalline oxides' values were calculated beforehand in the DFT code, with the same PAW files. A threshold shift is the vacuum step of a blank, which is the same stack with a layer of HfO₂, less this stack's.", "check_against_measurements": "This method missed its check: for six elements, differences between mean shifts were 0.32 V off, where 0.25 was allowed and predicting no change gives 0.44. That supports a large change's direction, and not its size. The other quantities are unchecked. No measured shift was compared for Be.", "limits": "There is no silicon channel, gate metal or fixed charge, and the layer was put at the interface by hand. The potentials have no explicit long-range electrostatics. PET-MAD's energies favour large dipoles more than r²SCAN's do, so it probably exaggerates differences between layers. The slab's free faces can set its gap. The melt's height is fixed by an assumed volume for each oxide, which the added thickness mostly repeats.", "note": "This is one small glass. Its step scatters from glass to glass by 0.6 to 1.2 V, depending on the layer, so only the mean of many is a prediction. A state's shares are as the DFT code divides it among the atoms, and another division would give other shares.", "zero_of_the_shifts": "The blank only adds HfO₂ to HfO₂, which should shift nothing, yet its vacuum step lies 0.26 ± 0.05 V from that of the stack with no layer, for an unknown cause. So the zero of these shifts is unsure by about that much, and those from the blank were mostly more negative than the measured ones. This layer's mean shift is negative from the blank and positive from the stack with no layer, so the calculation doesn't show which way it moves a threshold.", "threshold_shift_of_all_cells_V": {"mean": -0.051, "standard_error": 0.069, "cells": 128, "mean_from_the_stack_with_no_layer": 0.214}, "r2SCAN": {"vacuum_step_hafnia_less_silica_eV": -2.151, "slab_gap_eV": 3.37, "highest_filled_state_shares": {"O": 0.94, "Si": 0.04, "Hf": 0.0, "Be": 0.02, "Ta": 0.01}, "lowest_empty_state_shares": {"O": 0.38, "Si": 0.0, "Hf": 0.11, "Be": 0.0, "Ta": 0.51}, "threshold_shift_V": 1.186, "largest_force_left_eV_per_angstrom": 0.099, "dopants": {"Be": {"effective_coordination_number": 2.93, "oxygen_bond_angstrom": 1.554, "share_of_its_oxygens_on_Si": 0.33, "share_of_its_oxygens_on_Hf": 0.5}, "Ta": {"effective_coordination_number": 5.07, "oxygen_bond_angstrom": 1.936, "share_of_its_oxygens_on_Si": 0.08, "share_of_its_oxygens_on_Hf": 0.69}}, "Si_O_Si_bridges": 45, "oxygens_on_one_Si": 6, "O_O_bonds": 0}, "HSE06_on_that_structure": {"vacuum_step_hafnia_less_silica_eV": -2.26, "slab_gap_eV": 4.517}, "structure_from_the_learned_potentials": {"cell_angstrom": [10.5, 10.5, 29.0], "elements": "O Si Si Si O O O Si O O O O O O O Si O O Si Si O O Si O O Si O O Si O Si O Si O Si O O O Si O O O O O Si Si O O O Si O O O O Si O O Si O O O O O Si O Si O Si Si Si O O O O Hf O O O Hf Hf O Hf O Hf Hf O O Hf O O O O Hf O O O O Hf Hf O O O Hf O O Hf O O O O Hf O Hf Hf O O Hf Hf Hf O O O O O O O O O Hf O O Hf Hf Hf Hf O O O O Hf O O O O O Be O Ta Ta O O O O O O Ta O O O O Ta O O O O Be Ta Ta O", "tags": "0001010110010101001110110111000101111000000100001001010101111010110001011212121111122222121211121222222211212221121212112122121111212212112221111111111111111111111111111", "positions_angstrom": [[7.743, 0.365, 5.456], [9.655, 6.299, 8.075], [7.18, 1.645, 6.332], [9.296, 7.084, 11.106], [1.966, 5.513, 5.658], [2.675, 4.298, 9.434], [10.245, 7.582, 7.29], [2.757, 9.459, 10.127], [2.533, 2.076, 13.169], [6.762, 8.245, 5.262], [7.498, 1.3, 7.91], [10.417, 0.444, 10.696], [8.402, 5.485, 7.425], [3.518, 9.463, 17.814], [0.429, 5.288, 7.997], [9.838, 10.136, 11.986], [3.124, 0.401, 6.683], [3.268, 7.054, 7.421], [2.379, 7.632, 12.206], [3.524, 5.173, 10.513], [6.872, 6.205, 13.986], [9.973, 4.476, 5.705], [6.606, 6.005, 12.336], [3.583, 8.512, 12.878], [5.882, 6.712, 7.249], [0.58, 5.726, 13.113], [5.971, 9.719, 12.276], [7.212, 10.175, 10.026], [1.796, 0.036, 7.553], [5.55, 1.588, 6.132], [4.544, 6.226, 8.007], [1.742, 8.6, 11.07], [3.195, 3.532, 8.099], [9.288, 6.852, 9.522], [2.253, 3.247, 12.123], [1.424, 4.383, 12.94], [10.156, 5.594, 14.442], [1.057, 1.199, 8.447], [6.973, 10.341, 8.458], [4.412, 6.795, 5.123], [4.245, 4.676, 7.625], [9.366, 8.758, 5.271], [4.045, 2.17, 8.208], [5.434, 7.078, 12.015], [7.913, 9.271, 5.851], [8.308, 4.665, 6.027], [7.144, 5.593, 5.224], [2.264, 9.379, 8.598], [2.584, 0.519, 10.519], [2.872, 6.86, 5.843], [5.365, 10.351, 8.1], [4.614, 6.062, 9.639], [7.734, 9.245, 7.5], [4.266, 8.929, 10.416], [6.051, 6.814, 5.638], [1.296, 2.68, 10.902], [7.751, 3.126, 6.001], [6.946, 0.329, 11.526], [9.637, 8.577, 11.589], [2.775, 6.314, 11.359], [10.303, 5.993, 11.738], [1.903, 3.441, 7.087], [7.855, 6.718, 11.654], [0.908, 4.65, 6.564], [6.344, 4.512, 11.965], [4.901, 8.59, 11.893], [0.64, 10.018, 6.582], [0.274, 8.526, 6.09], [4.538, 0.976, 7.25], [1.182, 1.267, 10.117], [1.712, 7.989, 5.453], [6.364, 1.792, 11.512], [8.734, 7.732, 20.101], [2.118, 5.801, 22.056], [10.257, 9.231, 16.352], [10.091, 2.306, 21.849], [2.872, 5.614, 18.125], [2.119, 9.301, 22.059], [4.914, 2.206, 19.764], [4.484, 5.546, 19.664], [1.187, 4.31, 16.573], [9.574, 5.603, 19.908], [6.18, 0.926, 16.338], [3.585, 9.3, 23.456], [6.249, 0.557, 22.354], [7.364, 2.308, 22.057], [4.837, 5.806, 21.872], [6.249, 7.555, 22.355], [8.736, 4.909, 16.799], [4.88, 0.554, 23.829], [0.152, 6.059, 18.331], [7.695, 4.057, 23.873], [9.957, 9.387, 19.798], [5.861, 4.045, 20.309], [5.593, 5.117, 18.074], [7.362, 9.306, 22.06], [3.535, 7.524, 19.638], [3.585, 2.3, 23.456], [8.842, 2.305, 23.437], [10.134, 7.555, 23.804], [7.693, 0.558, 23.872], [10.09, 5.804, 21.849], [3.584, 5.8, 23.454], [4.836, 9.306, 21.873], [0.833, 9.282, 18.27], [2.168, 0.501, 18.451], [2.437, 7.55, 23.873], [8.985, 2.374, 17.622], [2.437, 4.05, 23.872], [4.88, 7.552, 23.83], [1.005, 0.55, 22.337], [5.712, 8.796, 15.041], [4.799, 10.013, 16.306], [1.005, 4.05, 22.335], [3.437, 0.441, 19.979], [2.436, 0.55, 23.877], [10.073, 2.396, 19.575], [8.842, 5.804, 23.437], [1.799, 7.351, 18.5], [0.543, 4.093, 20.231], [10.135, 4.052, 23.805], [8.817, 0.599, 19.586], [10.132, 0.555, 23.805], [4.88, 4.054, 23.831], [6.033, 7.636, 20.094], [4.838, 2.307, 21.874], [5.955, 0.46, 20.246], [0.744, 7.383, 16.428], [4.677, 9.338, 19.716], [9.016, 0.372, 16.303], [2.119, 2.299, 22.059], [1.406, 1.051, 14.426], [1.004, 7.551, 22.335], [8.84, 9.304, 23.437], [7.708, 0.682, 17.857], [7.364, 5.806, 22.058], [0.822, 7.626, 20.225], [7.782, 5.914, 18.864], [7.695, 7.555, 23.871], [6.249, 4.056, 22.355], [10.09, 9.305, 21.849], [6.154, 9.403, 18.125], [0.796, 0.568, 20.12], [3.816, 0.895, 15.331], [1.443, 7.093, 13.398], [9.61, 1.84, 16.244], [5.484, 2.786, 13.801], [7.245, 4.118, 17.967], [7.169, 7.641, 15.116], [6.565, 2.327, 18.538], [0.315, 10.349, 13.283], [1.353, 10.391, 16.11], [3.666, 3.946, 11.621], [6.999, 7.155, 16.862], [6.563, 3.526, 16.259], [7.378, 7.758, 18.715], [1.238, 2.332, 18.23], [3.708, 3.68, 16.118], [3.742, 1.909, 17.944], [8.885, 8.322, 15.069], [5.123, 2.506, 15.512], [8.756, 9.031, 17.979], [3.431, 3.774, 19.585], [8.368, 0.233, 12.322], [8.601, 3.831, 19.599], [6.0, 3.052, 12.298], [10.396, 5.572, 16.322], [2.668, 3.683, 17.705], [0.091, 2.211, 15.166]]}, "structure_after_r2SCAN": {"cell_angstrom": [10.5, 10.5, 29.0], "elements": "O Si Si Si O O O Si O O O O O O O Si O O Si Si O O Si O O Si O O Si O Si O Si O Si O O O Si O O O O O Si Si O O O Si O O O O Si O O Si O O O O O Si O Si O Si Si Si O O O O Hf O O O Hf Hf O Hf O Hf Hf O O Hf O O O O Hf O O O O Hf Hf O O O Hf O O Hf O O O O Hf O Hf Hf O O Hf Hf Hf O O O O O O O O O Hf O O Hf Hf Hf Hf O O O O Hf O O O O O Be O Ta Ta O O O O O O Ta O O O O Ta O O O O Be Ta Ta O", "tags": "0001010110010101001110110111000101111000000100001001010101111010110001011212121111122222121211121222222211212221121212112122121111212212112221111111111111111111111111111", "positions_angstrom": [[7.743, 0.365, 5.456], [9.655, 6.299, 8.075], [7.18, 1.645, 6.332], [9.128, 7.004, 11.085], [1.966, 5.513, 5.658], [2.629, 4.25, 9.429], [10.245, 7.582, 7.29], [2.693, 9.417, 10.142], [2.397, 2.021, 13.186], [6.762, 8.245, 5.262], [7.498, 1.3, 7.91], [10.363, 0.355, 10.684], [8.402, 5.485, 7.425], [3.332, 9.126, 17.743], [0.429, 5.288, 7.997], [9.768, 10.035, 11.964], [3.124, 0.401, 6.683], [3.268, 7.054, 7.421], [2.223, 7.563, 12.179], [3.44, 5.142, 10.511], [6.9, 5.95, 13.864], [9.973, 4.476, 5.705], [6.491, 5.842, 12.241], [3.447, 8.405, 12.884], [5.882, 6.712, 7.249], [0.401, 5.632, 13.105], [5.947, 9.505, 12.272], [7.193, 10.097, 10.02], [1.796, 0.036, 7.553], [5.55, 1.588, 6.132], [4.544, 6.226, 8.007], [1.633, 8.573, 11.058], [3.195, 3.532, 8.099], [9.291, 6.848, 9.513], [2.145, 3.198, 12.133], [1.298, 4.331, 12.93], [9.991, 5.415, 14.433], [1.057, 1.199, 8.447], [6.973, 10.341, 8.458], [4.412, 6.795, 5.123], [4.245, 4.676, 7.625], [9.366, 8.758, 5.271], [4.045, 2.17, 8.208], [5.251, 6.897, 12.115], [7.913, 9.271, 5.851], [8.308, 4.665, 6.027], [7.144, 5.593, 5.224], [2.264, 9.379, 8.598], [2.522, 0.472, 10.557], [2.872, 6.86, 5.843], [5.365, 10.351, 8.1], [4.549, 6.037, 9.654], [7.734, 9.245, 7.5], [4.18, 8.832, 10.452], [6.051, 6.814, 5.638], [1.209, 2.629, 10.901], [7.751, 3.126, 6.001], [6.878, 0.176, 11.532], [9.503, 8.471, 11.62], [2.604, 6.266, 11.302], [10.025, 5.862, 11.79], [1.903, 3.441, 7.087], [7.61, 6.658, 11.431], [0.908, 4.65, 6.564], [6.242, 4.341, 11.878], [4.796, 8.437, 11.921], [0.64, 10.018, 6.582], [0.274, 8.526, 6.09], [4.538, 0.976, 7.25], [1.122, 1.214, 10.118], [1.712, 7.989, 5.453], [6.222, 1.607, 11.527], [8.484, 7.421, 20.041], [1.858, 5.454, 21.991], [10.125, 8.938, 16.269], [9.831, 1.959, 21.785], [2.638, 5.273, 18.117], [1.859, 8.954, 21.994], [4.702, 1.851, 19.687], [4.248, 5.226, 19.599], [0.99, 4.023, 16.547], [9.335, 5.283, 19.847], [5.962, 0.604, 16.269], [3.325, 8.953, 23.392], [5.989, 0.21, 22.29], [7.104, 1.961, 21.992], [4.577, 5.459, 21.807], [5.989, 7.208, 22.29], [8.532, 4.532, 16.784], [4.62, 0.207, 23.764], [-0.089, 5.751, 18.277], [7.435, 3.71, 23.808], [9.725, 9.059, 19.726], [5.64, 3.707, 20.223], [5.355, 4.834, 18.004], [7.102, 8.96, 21.995], [3.295, 7.2, 19.591], [3.325, 1.953, 23.392], [8.582, 1.958, 23.372], [9.874, 7.208, 23.739], [7.433, 0.211, 23.807], [9.83, 5.457, 21.784], [3.324, 5.453, 23.389], [4.576, 8.959, 21.808], [0.631, 8.956, 18.225], [1.953, 0.16, 18.373], [2.177, 7.203, 23.808], [8.853, 2.02, 17.588], [2.177, 3.703, 23.807], [4.62, 7.205, 23.765], [0.745, 0.203, 22.272], [5.53, 8.476, 14.997], [4.58, 9.698, 16.22], [0.745, 3.703, 22.27], [3.208, 0.086, 19.907], [2.176, 0.203, 23.812], [9.849, 2.061, 19.51], [8.582, 5.457, 23.372], [1.573, 7.025, 18.448], [0.304, 3.761, 20.165], [9.875, 3.705, 23.74], [8.573, 0.255, 19.517], [9.872, 0.208, 23.74], [4.62, 3.707, 23.766], [5.797, 7.283, 20.016], [4.578, 1.96, 21.809], [5.718, 0.114, 20.187], [0.563, 7.073, 16.405], [4.456, 8.989, 19.638], [8.883, 0.071, 16.232], [1.859, 1.952, 21.994], [1.396, 0.832, 14.412], [0.744, 7.204, 22.27], [8.58, 8.958, 23.372], [7.535, 0.366, 17.756], [7.104, 5.459, 21.993], [0.572, 7.276, 20.166], [7.548, 5.587, 18.832], [7.435, 7.208, 23.806], [5.989, 3.709, 22.29], [9.83, 8.958, 21.785], [5.957, 9.061, 18.06], [0.554, 0.237, 20.057], [3.619, 0.591, 15.206], [1.248, 7.02, 13.348], [9.512, 1.523, 16.212], [5.316, 2.608, 13.748], [7.003, 3.812, 17.95], [7.042, 7.376, 15.027], [6.385, 1.985, 18.487], [0.271, 10.188, 13.25], [1.231, 10.108, 16.108], [3.552, 3.929, 11.651], [6.911, 6.82, 16.764], [6.343, 3.207, 16.239], [7.164, 7.443, 18.626], [1.057, 2.006, 18.19], [3.509, 3.357, 16.065], [3.557, 1.551, 17.863], [8.723, 8.117, 14.975], [4.933, 2.219, 15.431], [8.574, 8.697, 17.898], [3.229, 3.416, 19.514], [8.308, 0.148, 12.324], [8.371, 3.498, 19.546], [5.874, 2.894, 12.258], [10.176, 5.255, 16.305], [2.463, 3.345, 17.652], [0.05, 1.918, 15.2]]}, "run_times": ["melt and quench of 2 cells with the learned potential PET-MAD, 64 runs (169 atoms): 2,091 to 5,476 s each on 4 vCPUs (AMD EPYC, Intel Xeon).", "r²SCAN relaxation, 128 runs (169 atoms): 141 to 1,250 s each on 16 vCPUs (AMD EPYC, Intel Xeon).", "HSE06 single point, 4 runs (169 atoms): 439 to 1,078 s each on 16 vCPUs (AMD EPYC, Intel Xeon)."]}